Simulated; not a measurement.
{"title": "Selective deposition: Ru(tmm)(CO)₃ [tricarbonyl(trimethylenemethane)ruthenium] on a layer of the inhibitor SiMe₃(NMe₂) [(dimethylamino)trimethylsilane] on bare Co(0001)", "layer": {"each_molecule_binds_by": "SiMe₃(NMe₂) → SiC₅H₁₄N* + ½ H₂", "molecules_in_the_full_cell": 3, "molecules_per_nm2": 2.0, "note": "The layer is taken as given here, whether or not it would form and last at a process's temperature."}, "notation": "A star marks what is bound to the surface, and an inhibitor's group is written as its formula in square brackets.", "series": [{"series": "Selective deposition: Ru(tmm)(CO)₃ [tricarbonyl(trimethylenemethane)ruthenium] on a layer of SiMe₃(NMe₂) [(dimethylamino)trimethylsilane] on each surface", "what_changes": "the surface"}, {"series": "Selective deposition: each precursor on a layer of SiMe₃(NMe₂) [(dimethylamino)trimethylsilane] on bare Co(0001)", "what_changes": "the precursor"}, {"series": "Selective deposition: Ru(tmm)(CO)₃ [tricarbonyl(trimethylenemethane)ruthenium] on a layer of each inhibitor on bare Co(0001)", "what_changes": "the inhibitor"}], "method": {"slab": "The slab was cut from the bulk crystal, with 4 atomic layers. The lowest 2 are held at the bulk's places. Its pattern was then repeated in a wider cell. Learned potentials proposed the layer's packing. For this record DFT relaxed all but the 56 held atoms of the slab's 175 (Co₁₁₂Si₃C₁₅H₄₂N₃), in a periodic cell of 13.03 by 13.03 Å at 120° (1.47 nm²) that is 27.5 Å high. Those atoms and that height are the full layer's.", "dft": "Plane-wave PAW DFT, with a cutoff of 540 eV (around which the plane waves fade out), a 2×2 mesh of k-points shifted from Γ by 0.5 and 0.5 of a step, Gaussian smearing of 0.2 eV and a dipole correction. Each gas is one molecule in a box, at the same cutoff. Structures were converged on r²SCAN+rVV10's own forces, to 0.05 eV/Å, or at worst 0.1, unless a doubt says otherwise, by our optimiser, in which a learned potential only chooses the next point. Each energy is then a single point with a search for lower electronic states, magnetic ones included. That search keeps the slab's magnetic order. The values in optB88-vdW and rev-vdW-DF2 are such single points on r²SCAN+rVV10's structures, and not those methods' own minima or saddles.", "search": "The structures were proposed by the potential PET-MAD (PET-MAD-S 1.6, learned from r²SCAN without spin), with D3(BJ) added. It binds molecules too strongly to a magnet, so its paths are less sure here. For binding, the whole precursor was dropped on the layer from up to 32 starts, and the lowest were briefly annealed with the layer. A reaction's own start counts as bound too, unless the potential's way in to it has a hump that would hinder it. A lower start behind such a hump is noted, or listed as a reaction if it binds by over 1.8 eV. Each search's energies count from the lowest, in DFT, of a few forms of the layer alone, among them any lower one that it had itself made. These reactions were searched, unless a note says otherwise: the sort that is fastest on the clean face and up to two others, at the roomiest places that the layer leaves, and the likeliest of a few sorts of attack on the inhibitor. For each, the precursor was lowered into the layer from up to 32 starts, held with its bonds half made, and annealed. The lowest structures were climbed to saddles, or scanned along those bonds. Where the top was low, the precursor was also drawn back out by stages, to look for a higher point on its way in. DFT then converged the best path's top and its products, but didn't follow the path between them. A saddle has a negative curvature in DFT along the reacting bonds, and may have soft unstable motions besides. Where none was reached, the top is a structure that springs held, without the springs' energy, which can lie above or below the true saddle. Where the way in has a top too, the values are for the one whose free energy at 500 K is estimated to be higher, and each rate takes whichever is higher by its own method and temperature. A second learned potential also annealed some of the best structures, and its structure is used where DFT found that clearly lower. A lower pose or path, or another reaction altogether, may exist.", "warnings": "The optimiser's points go through the program's interface for dynamics, which can warn of a trajectory's energy whenever the search jumps to an unrelated structure. A real change of electronic state at a given structure shows against its single point, and is then listed as a doubt.", "states": "All of these are r²SCAN+rVV10's, unless a key names another method. An atom's number is its place in the cell, and a bonded neighbour is any atom within about 1.3 times the sum of the covalent radii, which at a saddle can be a mere contact. Energies count from the surface before the step, with any arriving gas far away. Atoms' moments are Hirshfeld's. The dipole is the whole cell's, and is positive where its positive end is on top. The room above a site is the mean distance to the inhibitors' nearest heavy atom from points 1.5, 3 and 4.5 Å above it, each counted up to 6 Å. Positions are those of the precursor and the atoms that hold it, with the vacuum along +z.", "rates": "Rates are by transition-state theory, from each named method's energies on r²SCAN+rVV10's structures, with a value for each temperature. The spread is the range of the methods' logarithms. rev-vdW-DF2 and optB88-vdW are close kin, so their agreement shows little. Gases are ideal, with their translation, rigid rotation, symmetry number and spin. Estimated vibrations come from a rule of ours, which turns a gas's rigid motions into soft vibrations and is fitted to calculated ones, so their prefactors are only typical ones. On 919 calculated states, most of them outside that fit, it misses the free energy's thermal part by 12% on average (about 13-fold in a rate at 280 °C), and by far more with bulky ligands, so it's shifted to match a like calculated state where there is one. For a bulky precursor that is bonded or reacting on an insulator's layer, that shift instead comes from fits of ours to how tightly its structure is held, made on about 4,000 calculated states. With each face left out in turn, they miss those states' thermal part by 5% on average (about threefold in a rate at 250 °C). They're less sure in the most crowded states, and at a top that is no saddle. On a conductor's layer the same fits are used, and are less sure, since they were made on insulators. They're corrected there by half of their mean miss on the clean face, for that precursor or else for others. Every site is taken to cover 0.2 nm², to match the calculated one, to ignore its neighbours and to trap each molecule that strikes it while it's empty. Desorption follows from that by detailed balance. “At once” marks a constant over kT/h, about 10¹³ s⁻¹, where this theory fails and no spread is given. A reaction's rate is how fast an unreacted site is converted for good, if that were its only reaction. A product can fall back until its by-product leaves, or until a further step uses it up, which is assumed to take a second. Only the time that a site spends unreacted is counted, so a rate can exceed that step's. An H atom that splits off an arriving molecule on a metal is assumed not to return. The rate includes the wait for a molecule, so it can't exceed the collisions, and methods that all reach that limit may still differ on the barrier. Tunnelling, other conformers and a weakly bound molecule's free gliding are left out, so the spread isn't the whole error. These are single steps on an ideal face, and not rates of growth. An unbonded top on the way in has a loose molecule's estimate, plus 0.14 eV at 500 K, which is the mean excess of six such tops' own vibrations on oxides."}, "known_errors": ["This method's transition states missed our check against measurements: r²SCAN+rVV10 put 18 of 19, mostly of small molecules on silicon and metals, lower against the gas than experiments do, and was off by 0.38 eV on average (76% of their mean size, or 3.7 decades in a rate at 250 °C), and rev-vdW-DF2 by 0.30 eV (59%). A second check judged r²SCAN+rVV10's mean errors by pass marks that we fixed beforehand. Its measurements are mostly of small molecules, and its desorptions mostly of weakly bound ones, near 200 K. The 55 free-energy barriers to desorption from metals were 22% off, mostly too high, which passes, but is no better than guessing one value for all (rev-vdW-DF2 was 30% off, mostly too low, and misses). Without Au and Ag r²SCAN+rVV10's error is 32%, which would miss. The 31 on bare oxides and graphite were 18% off, which passes (rev-vdW-DF2 was 29% off, and misses). The 20 prefactors of desorption were 1.5 decades off, mostly too high, which only just passes, but is no better than guessing one value for all. The 16 free-energy barriers to a first reaction on metals were 26% off, mostly too low, which misses (rev-vdW-DF2 was 26% off, mostly too low, and misses). The 14 free-energy barriers to a layer's decomposition on metals were 51% off, mostly too high, which misses, and is no better than guessing one value for all (rev-vdW-DF2 was 50% off, and misses). The worst was four times too high, in a perfect layer that left its fragments no free site, and 3 more layers gave no value. The 10 chances that a precursor reacts at a collision were 4.2 decades off, too high in 8, which misses, and is no better than guessing one value for all (rev-vdW-DF2 was 4.0 decades off, too high in 8, and misses). About half of those references are our estimates from the dose that saturates a face, whereas the calculation is for its best site. The 12 chances that H₂ or CH₄ reacts at a collision with a metal were 1.6 decades off, too high in 12, which passes (rev-vdW-DF2 was 1.0 decades off, too high in 10, and passes). The 43 full layers' densities were 27% off, which misses. On metals the outcome was right for 42 of 43 molecules that react on heating, and 18 of 27 that leave whole, which misses. Another 5 of its slowest cases hadn't ended. No rate was checked for a precursor of Mo, Ru or Hf, on a native oxide, or for any precursor on a layer.", "The layer is one packing in a small periodic cell, on an ideal slab, and a missing molecule repeats in every cell. A real layer has a range of gaps, and boundaries and dirt, and can spread aside to make room. A co-reactant can also change it, as by hydrolysing a silane's remaining ligands. So these numbers don't say whether a real film grows. No barrier in a layer has been checked against a measurement.", "Forty cases on layers were searched again, from another seed and with twice the effort. In r²SCAN+rVV10, 76 bound states moved by 0.06 eV on average (5% of the binding), and three were lower by 0.2 to 0.9 eV. 126 reactions' tops moved by 0.15 eV (13% of their mean distance from the gas's level): 12 were lower by 0.2 to 1.3 eV, and 14 higher by 0.2 to 1.0. So the fastest rate at 250 °C moved over a hundredfold on 17 of 75 faces. Both searches share their potentials and their rules for sites, and can miss the same path.", "Outside the rates, energies are electronic ones, extrapolated to no smearing, with no zero-point, thermal or entropy terms and no spin–orbit coupling. They hold for this slab and coverage, and the slab's size wasn't varied for this case.", "These are calculated steps on ideal slabs, and no forecast of whether or where a film grows, even where the methods agree. A rule that we built on such steps called 22 of 50 published cases of selective deposition rightly (44%), where always saying “no selectivity” gets 25."], "on_the_full_layer": {"the_layer_alone": {"room_above_the_roomiest_site_Å": 3.3, "moments_muB": {"cell": 200.51}, "work_function_eV": 2.92, "cell's_moment_by_method_muB": {"r²SCAN+rVV10": 200.5, "rev-vdW-DF2": 184.6, "optB88-vdW": 183.8}, "dipole_e_Å": 1.82}, "binding": {"doubts": ["Some of these results are doubtful; see the notes after them."], "value": {"quantity": "adsorption energy of the whole precursor, which is negative where it binds", "eV": {"r²SCAN+rVV10": -0.69, "optB88-vdW": -0.85, "rev-vdW-DF2": -0.57}, "agreement": "The slab's 3 methods with dispersion agree on the sign, and span 0.28 eV, or 41% of r²SCAN+rVV10's value."}, "held_by": "no bond or hydrogen bond, going by distances", "shortest_distances_Å": {"its C to an inhibitor's H": 2.57}, "height_of_its_Ru_above_the_undisturbed_layer's_highest_heavy_atom_Å": 0.4, "bader_charge_of_the_bound_molecule_e": -0.04, "notes_on_the_results": {"doubts": ["The whole precursor also has a lower state between the inhibitors. In r²SCAN+rVV10 it lies at -1.46 eV from the gas, and a held structure on that way in at -0.12. The rates don't wait in it, and so may be too high where it's cool."]}}, "reactions": [{"sort": "scission of its Ru–CO bond", "equation": "Ru(tmm)(CO)₃ → Ru(tmm)(CO)₂* + CO*"}, {"sort": "scission of one of its C–H bonds", "equation": "Ru(tmm)(CO)₃ → C₇H₅O₃Ru* + H*, by C–H scission"}], "not_searched": ["No attack on the inhibitor was searched, since none of the usual sorts suits it and this precursor."], "rates": {"celsius": [150, 250, 350], "gas_pressure_Pa": 10, "log10_collisions_with_a_site_per_second": [4.2, 4.2, 4.1], "the_whole_molecule": {"vibrations": "estimated", "entropy_of_adsorption_J_per_mol_K_at_250_C_and_1_bar": -184, "desorption": {"log10_prefactor_per_second_at_250_C": 17.6, "arrhenius_activation_energy_eV_at_250_C": {"r²SCAN+rVV10": 0.57, "optB88-vdW": 0.74}, "log10_rate_constant_per_second": {"r²SCAN+rVV10": [10.7, 12.0, 12.9], "rev-vdW-DF2": [12.1, "at once", "at once"], "optB88-vdW": [8.8, 10.5, 11.6], "spread": [3.3, null, null]}}, "log10_share_of_sites_taken_if_it_did_not_react": {"r²SCAN+rVV10": [-6.5, -7.9, -8.8], "rev-vdW-DF2": [-7.9, -9.0, -9.7], "optB88-vdW": [-4.5, -6.3, -7.4], "spread": [3.4, 2.7, 2.3]}}, "reactions": [{"equation": "Ru(tmm)(CO)₃ → Ru(tmm)(CO)₂* + CO*"}, {"equation": "Ru(tmm)(CO)₃ → C₇H₅O₃Ru* + H*, by C–H scission"}]}}, "on_the_layer_with_one_molecule_missing": {"the_layer_alone": {"room_above_the_roomiest_site_Å": 4.7, "moments_muB": {"cell": 200.28}, "work_function_eV": 3.32, "cell's_moment_by_method_muB": {"r²SCAN+rVV10": 200.3, "rev-vdW-DF2": 185.0, "optB88-vdW": 184.2}, "dipole_e_Å": 1.49}, "binding": {"value": {"quantity": "adsorption energy of the whole precursor, which is negative where it binds", "eV": {"r²SCAN+rVV10": -3.13, "optB88-vdW": -2.83, "rev-vdW-DF2": -2.84}, "agreement": "The slab's 3 methods with dispersion agree on the sign, and span 0.30 eV, or 10% of r²SCAN+rVV10's value."}, "held_by": "bonding of its C to the face's Co and bonding of its Ru to the face's Co", "shortest_distances_Å": {"its Ru to the face's Co": 2.47, "its C to the face's Co": 1.85}, "height_of_its_Ru_above_the_undisturbed_layer's_highest_heavy_atom_Å": -3.1, "bader_charge_of_the_bound_molecule_e": -1.46}, "reactions": [{"sort": "scission of its Ru–CO bond", "equation": "Ru(tmm)(CO)₃ → Ru(tmm)(CO)₂* + CO*"}, {"sort": "scission of one of its C–H bonds", "equation": "Ru(tmm)(CO)₃ → C₇H₅O₃Ru* + H*, by C–H scission", "outcome": "DFT converged a saddle. On the way in between the inhibitors, the potential found no hump that lay above both its own top of the reaction and a level 1.1 eV under the gas.", "doubts": ["Its product was made from a whole precursor that had reached the metal, by moving one H atom, and no path to that form was searched.", "Some of these results are doubtful; see the notes after them."], "values": [{"quantity": "energy of the saddle, from the layer and the gas apart", "eV": {"r²SCAN+rVV10": -2.39, "optB88-vdW": -2.17, "rev-vdW-DF2": -2.24}, "agreement": "The slab's 3 methods with dispersion agree on the sign, and span 0.22 eV, or 9% of r²SCAN+rVV10's value."}, {"quantity": "barrier, from the bound precursor to the saddle", "eV": {"r²SCAN+rVV10": 0.74, "optB88-vdW": 0.66, "rev-vdW-DF2": 0.6}, "agreement": "The slab's 3 methods with dispersion span 0.14 eV, or 19% of r²SCAN+rVV10's value."}, {"quantity": "that top less the same reaction's on the clean face, each from its own reactants apart, in its own cell and at its own best site, which needn't be the same one", "eV": {"r²SCAN+rVV10": 0.0, "optB88-vdW": -0.2, "rev-vdW-DF2": -0.06}, "agreement": "The slab's 3 methods with dispersion span 0.20 eV."}, {"quantity": "reaction energy with all the products on the surface, from the layer and the gas apart", "eV": {"r²SCAN+rVV10": -3.0, "optB88-vdW": -2.73, "rev-vdW-DF2": -2.79}, "agreement": "The slab's 3 methods with dispersion agree on the sign, and span 0.27 eV, or 9% of r²SCAN+rVV10's value."}], "states": [{"state": "the reaction's top", "energy_eV": -2.39, "lengths_Å": {"C158–H162": 1.74, "H162–Co108": 3.16, "C158–Co108": 3.24}, "height_of_its_Ru_above_the_undisturbed_layer's_highest_heavy_atom_Å": -3.0, "bonded_neighbours_Å": {"Co108": "C156 2.16, 9 Co at 2.39 to 2.56", "C158": "H163 1.10, C157 1.44, Co109 1.92, Co86 2.09, Co87 2.18", "H162": "Co109 1.51"}, "bader_charges_e": {"Co108": 0.09, "C158": -0.41, "H162": -0.1}, "moments_muB": {"cell": 200.14, "Co108": 1.74, "C158": -0.01, "H162": -0.02}, "work_function_eV": 3.57, "dipole_e_Å": 1.29}, {"state": "the products on the surface", "energy_eV": -3.0, "lengths_Å": {"C158–H162": 2.82, "H162–Co108": 1.7, "C158–Co108": 1.96}, "height_of_its_Ru_above_the_undisturbed_layer's_highest_heavy_atom_Å": -3.0, "bonded_neighbours_Å": {"Co108": "H162 1.70, C158 1.96, 9 Co at 2.42 to 2.56", "C158": "H163 1.12, C157 1.43, Co108 1.96, Co86 2.07, Co111 2.08", "H162": "Co108 1.70, Co104 1.74, Co103 1.78"}, "bader_charges_e": {"Co108": 0.21, "C158": -0.49, "H162": -0.35}, "moments_muB": {"cell": 200.24, "Co108": 1.49, "C158": -0.01, "H162": 0.0}, "work_function_eV": 3.61, "dipole_e_Å": 1.26}], "positions_Å": {"the reaction's top": "Co86 10.28 4.28 12.26; Co87 10.68 6.71 11.95; Co90 12.62 5.16 11.98; Co91 13.05 7.57 12.03; Co108 7.92 3.46 12.02; Co109 8.38 5.97 12.12; Ru155 12.54 3.93 14.15; C156 9.11 3.36 13.83; C157 9.85 4.54 14.30; C158 9.59 5.75 13.58; C159 10.84 4.47 15.38; H160 8.00 3.54 13.89; H161 9.36 2.43 14.35; H162 7.92 6.24 13.53; H163 10.07 6.63 14.06; H164 11.02 5.43 15.85; H165 10.64 3.70 16.11; C166 12.38 2.09 14.57; O167 12.42 1.07 15.14; C168 13.88 4.10 15.41; O169 14.78 4.19 16.14; C170 12.88 5.91 13.70; O171 13.13 6.98 14.21"}, "notes_on_the_results": {"doubts": ["Its saddle wasn't followed down to the reactants and the products."]}}], "not_searched": ["No attack on the inhibitor was searched, since none of the usual sorts suits it and this precursor."], "rates": {"celsius": [150, 250, 350], "gas_pressure_Pa": 10, "log10_collisions_with_a_site_per_second": [4.2, 4.2, 4.1], "the_whole_molecule": {"vibrations": "estimated", "entropy_of_adsorption_J_per_mol_K_at_250_C_and_1_bar": -205, "desorption": {"log10_prefactor_per_second_at_250_C": 18.6, "arrhenius_activation_energy_eV_at_250_C": {"r²SCAN+rVV10": 3.11, "rev-vdW-DF2": 2.82, "optB88-vdW": 2.81}, "log10_rate_constant_per_second": {"r²SCAN+rVV10": [-18.4, -11.3, -6.5], "rev-vdW-DF2": [-15.0, -8.5, -4.2], "optB88-vdW": [-14.8, -8.4, -4.1], "spread": [3.6, 2.9, 2.4]}}, "log10_share_of_sites_taken_if_it_did_not_react": {"r²SCAN+rVV10": [0.0, 0.0, 0.0], "rev-vdW-DF2": [0.0, 0.0, 0.0], "optB88-vdW": [0.0, 0.0, 0.0], "spread": [0.0, 0.0, 0.0]}}, "reactions": [{"equation": "Ru(tmm)(CO)₃ → Ru(tmm)(CO)₂* + CO*"}, {"equation": "Ru(tmm)(CO)₃ → C₇H₅O₃Ru* + H*, by C–H scission", "note": "By r²SCAN+rVV10 at 150 °C its H could return within a second, so its rate holds only if that H is carried off.", "vibrations": "estimated", "over_its_transition_state_from_the_bound_molecule": {"log10_prefactor_per_second_at_250_C": 12.8, "arrhenius_activation_energy_eV_at_250_C": {"r²SCAN+rVV10": 0.62, "rev-vdW-DF2": 0.48, "optB88-vdW": 0.54}, "log10_rate_constant_per_second": {"r²SCAN+rVV10": [5.4, 6.8, 7.8], "rev-vdW-DF2": [7.1, 8.1, 8.9], "optB88-vdW": [6.3, 7.5, 8.4], "spread": [1.7, 1.3, 1.1]}}, "log10_reverse_rate_constant_per_second": {"r²SCAN+rVV10": [5.9, 7.2, 8.1], "rev-vdW-DF2": [6.6, 7.8, 8.6], "optB88-vdW": [6.5, 7.7, 8.5], "spread": [0.7, 0.6, 0.5]}, "log10_chance_that_a_colliding_molecule_reacts_before_it_leaves": {"r²SCAN+rVV10": [0.0, 0.0, 0.0], "rev-vdW-DF2": [0.0, 0.0, 0.0], "optB88-vdW": [0.0, 0.0, 0.0], "spread": [0.0, 0.0, 0.0]}, "log10_rate_per_site_per_second_if_it_were_the_only_reaction": {"r²SCAN+rVV10": [4.2, 4.2, 4.1], "rev-vdW-DF2": [4.2, 4.2, 4.1], "optB88-vdW": [4.2, 4.2, 4.1], "spread": [0.0, 0.0, 0.0]}}]}}, "run_times": ["annealing of the layer with the learned potential PET-MAD and D3(BJ), 2 runs (154 to 175 atoms): 402 to 580 s each on 16 vCPUs (AMD EPYC, Intel Xeon).", "search for the precursor's poses on the layer with the learned potential PET-MAD and D3(BJ), 2 runs (171 to 192 atoms): 1,303 to 1,371 s each on 16 vCPUs (AMD EPYC).", "search for the precursor's reaction in the layer with the learned potential PET-MAD and D3(BJ), 4 runs (171 to 192 atoms): 3,992 to 6,851 s each on 16 vCPUs (AMD EPYC).", "r²SCAN+rVV10 relaxation of a molecule in the DFT code, with the learned potential PET-MAD choosing the steps (17 atoms): 42 s on 8 vCPUs (AMD EPYC).", "r²SCAN+rVV10 single point of a molecule in the DFT code, with a search for lower electronic states (17 atoms): 45 s on 8 vCPUs (AMD EPYC).", "r²SCAN+rVV10 relaxation, with the learned potential PET-MAD choosing the steps, 12 runs (171 to 192 atoms): 922 to 3,304 s each on 32 vCPUs (AMD EPYC, Intel Xeon).", "anneals by molecular dynamics, and relaxations with a learned potential, and not DFT, 7 runs (171 to 192 atoms): 138 to 230 s each on one shared H100.", "r²SCAN+rVV10 single point, with a search for lower electronic states, 17 runs (154 to 192 atoms): 470 to 2,036 s each on 32 vCPUs (AMD EPYC, Intel Xeon).", "r²SCAN+rVV10 relaxation, with the learned potential PET-OMat choosing the steps, 5 runs (154 to 175 atoms): 732 to 4,808 s each on 32 vCPUs (AMD EPYC, Intel Xeon).", "r²SCAN+rVV10 held relaxation, with the learned potential PET-MAD choosing the steps, 2 runs (192 atoms): 1,336 to 3,014 s each on 32 vCPUs (AMD EPYC, Intel Xeon).", "r²SCAN+rVV10 search for a saddle in the DFT code, with the learned potential PET-MAD choosing the steps, 8 runs (171 to 192 atoms): 1,393 to 11,699 s each on 32 vCPUs (AMD EPYC, Intel Xeon).", "rev-vdW-DF2 single point, with a search for lower electronic states, 15 runs (154 to 192 atoms): 236 to 917 s each on 32 vCPUs (AMD EPYC, Intel Xeon).", "optB88-vdW single point, with a search for lower electronic states, 15 runs (154 to 192 atoms): 258 to 1,299 s each on 32 vCPUs (AMD EPYC, Intel Xeon).", "rev-vdW-DF2 single point of a molecule in the DFT code, with a search for lower electronic states (17 atoms): 36 s on 8 vCPUs (AMD EPYC).", "optB88-vdW single point of a molecule in the DFT code, with a search for lower electronic states (17 atoms): 38 s on 8 vCPUs (AMD EPYC)."]}